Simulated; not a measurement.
{"fragment": "CH3NCHCCH2", "formula": "C4H6N", "face": "θ-CuAl₂(101)", "about": "Part of a network of reactions for the thermal atomic layer deposition of CuAl2 on itself. The slab was cut from the crystal at rev-vdW-DF2's lattice (a = 6.044, c = 4.870 Å), and is 6.3 Å thick, with its lowest 42% of atoms held and Al and Cu outermost. In rev-vdW-DF2 its surface energy is 20% above that of the lowest face that was tried, (001), at chemical potentials midway between those of the film's equilibria with its two neighbouring solids. In rev-vdW-DF2's tests of this slab with Cl, CO and an adatom, a finer k-mesh than the energies' moved an energy of adsorption by up to 0.03 eV (2.5%), a wider cell (where the site was the same) by 0.01 eV (1.1%), and more held layers by 0.11 eV (10.4%), where the percentages are of those energies' mean size. By rev-vdW-DF2's static energies this ending would take up more Al even at the film's Al-poor limit, so a lone fragment here binds to a face that would probably be partly covered. The film is taken to be this form of the crystal, though it may grow in another, or be amorphous.", "method": "Plane-wave PAW DFT. rev-vdW-DF2 made the structures and vibrations, from starts that learned potentials proposed, and r²SCAN+rVV10, optB88-vdW and RPBE are single points on those structures. optB88-vdW is close kin to rev-vdW-DF2, so their agreement shows little, and RPBE has no dispersion, so it binds large fragments too weakly. A star marks what is adsorbed. Each fragment is alone in its cell on a clean face, where a film that grows is crowded and rough. Energies are electronic, with no zero-point energy unless they say so. The slab is Al48Cu24, with its lowest 30 atoms held, in a cell of 1.41 nm² by 22.5 Å, with a dipole correction. Its k-mesh is 2×2 shifted for structures and 3×3 shifted for energies, which are extrapolated from a Gaussian smearing of 0.2 eV. Each energy had a search for lower electronic states. rev-vdW-DF2's also tested for a magnet, and the other methods have spin only where it found one. Free molecules and solids were relaxed in rev-vdW-DF2 too, in cells and meshes of their own, and each method has one cutoff for them and the slab. Atoms count as bonded within 1.22 times the sum of their covalent radii plus 0.1 Å, and hollows of different stacking aren't told apart. Wavenumbers are with the slab held still, so by the reduced mass the stretch of a bond to one of its atoms is too low, by up to about half where that atom is much the lighter.", "search": "The learned potential PET-MAD relaxed 112 starts, which were made by docking it at random sites. It then tried 96 changes to the lowest. Another learned potential relaxed 144 more starts. DFT relaxed 2 of the proposed structures.", "known_errors": ["Against 9 binding energies of H, O and small molecules on Ru, Rh and Ir, derived from measurements, the mean absolute error was 0.33 eV (29% of the mean size) in rev-vdW-DF2, 0.49 (43%) in r²SCAN+rVV10, 0.33 (29%) in optB88-vdW and 0.29 (25%) in RPBE. In rev-vdW-DF2, all of them were too strong. RPBE's error is mostly that of NH₃ and two alkanes, which it binds too weakly or not at all. In rev-vdW-DF2, 7 differences between them of over 0.2 eV (0.61 on average) were 25% off, and 100% had the right sign. So rev-vdW-DF2 missed our pass mark (0.2 eV and 25%, with differences under 50% off and 85% right in sign). Trends between faces are barely tested. No measured case had a halogen, a precursor or a large ligand, or was on Mo or a compound.", "A random 75 early fragments were searched again, about three times as hard and from another seed. In rev-vdW-DF2 that found a state over 0.1 eV lower (3% of a mean formation energy) in 6 of them, by at most 0.8 eV. The larger ones among them had had about 50 to 65 starts on PET-MAD, where later ones have 112."], "formation_energy_eV": {"reaction": "4 CH4(g) + NH3(g) → CH3NCHCCH2* + 6.5 H2(g)", "rev-vdW-DF2": 3.88, "r²SCAN+rVV10": 4.3, "optB88-vdW": 3.75, "RPBE": 5.43, "range": "1.68 eV, 39% of their mean size (0.55 eV without RPBE)", "signs": "agree"}, "in_rev-vdW-DF2": {"bonded": "C to 1 Al; C to 1 Al and 1 Cu; N to 1 Al", "bonds_to_the_slab_Å": {"C1–Al(s)": [2.02], "C4–Cu(s)": [2.02], "C4–Al(s)": [2.08], "N7–Al(s)": [1.9]}, "own_bonds_Å": {"C1–C4": 1.52, "C4–C5": 1.4, "C5–N7": 1.34, "N7–C8": 1.46}, "bader_charge_e": -1.87, "bader_charges_e": {"C1": -0.62, "C4": -0.71, "C5": 0.47, "N7": -1.4, "C8": 0.33}, "work_function_eV": {"clean": 4.6, "with_it": 4.16}, "d_band_centre_of_the_bonded_atoms_when_clean_eV": -3.3, "largest_move_of_a_slab_atom_Å": 0.3, "poses_and_their_eV_above_it_on_the_structures_mesh": [["C to 1 Al; C to 1 Al and 1 Cu; N to 1 Al", 0.0], ["C to 1 Al; C to 1 Al and 1 Cu; N to 1 Al", 0.12]], "structure_Å": "C1 0.00 0.00 1.61; H2 -0.67 -0.39 2.40; H3 0.47 0.93 1.98; C4 1.00 -1.04 1.12; C5 1.72 -1.85 2.00; H6 1.84 -1.54 3.05; N7 2.30 -3.01 1.65; C8 3.28 -3.61 2.56; H9 4.29 -3.20 2.39; H10 3.32 -4.70 2.40; H11 3.00 -3.42 3.61; Al(s) -1.10 0.51 -0.02; Al(s) 2.11 -0.31 -0.47; Cu(s) 0.11 -1.98 -0.43; Al(s) 1.83 -3.70 -0.06"}, "run_times": ["a search for a fragment's poses with the learned potential PET-MAD (83 atoms): 816 s on 16 vCPUs (AMD EPYC).", "relaxations with a learned potential, and not DFT (83 atoms): 21 s on one shared H100.", "rev-vdW-DF2 relaxation of a slab, 3 runs (72 to 83 atoms): 53 to 318 s each on 16 vCPUs (AMD EPYC, Intel Xeon).", "rev-vdW-DF2 single point on a slab, with a search for lower electronic states, 3 runs (72 to 83 atoms): 18 to 276 s each on 16 vCPUs (AMD EPYC, Intel Xeon).", "r²SCAN+rVV10 single point on a slab, with a search for lower electronic states, 2 runs (72 to 83 atoms): 152 to 176 s each on 16 vCPUs (Intel Xeon).", "optB88-vdW single point on a slab, with a search for lower electronic states, 2 runs (72 to 83 atoms): 28 to 150 s each on 16 vCPUs (AMD EPYC, Intel Xeon).", "RPBE single point on a slab, with a search for lower electronic states, 2 runs (72 to 83 atoms): 21 to 33 s each on 16 vCPUs (AMD EPYC).", "rev-vdW-DF2 force constants of an adsorbate by finite differences in the DFT code, 2 runs (83 atoms): 441 to 564 s each on 16 vCPUs (AMD EPYC, Intel Xeon)."]}